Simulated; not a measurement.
{"formula": "Na3B5O8S", "space_group": "P2_1/c", "property": "band gap", "method": {"name": "HSE06, without phonons or spin–orbit coupling, but for the values that name the coupling", "program": "dft", "known_error": "In our tests on crystals other than halides to which it gave 4 to 6 eV, HSE06 missed 14 measured band gaps by 0.4 eV on average, nearly always too narrow, and 28 edges of absorption by as much, either way."}, "notes": ["HSE06's band edges were sought on its k-mesh, at points where the ground state's bands lie at or near their edges, and where its own levels pointed to a narrower gap. So a place that symmetry doesn't fix is usually taken from those bands, and is only rough.", "Coordinates of k are in the reciprocal axes of the conventional cell."], "structure": {"cell": {"a": 11.411, "b": 6.258, "c": 10.939, "beta": 93.94}, "sites": [["Na", "4e", 0.02, 0.2191, 0.3896], ["Na", "4e", 0.2134, 0.0778, 0.1458], ["Na", "4e", 0.4744, 0.1941, 0.1969], ["B", "4e", 0.1404, 0.6171, 0.3171], ["B", "4e", 0.2993, 0.5956, 0.1733], ["B", "4e", 0.3132, 0.1154, 0.8731], ["B", "4e", 0.3253, 0.0097, 0.4554], ["B", "4e", 0.38, 0.6575, 0.5226], ["O", "4e", 0.1868, 0.6808, 0.2104], ["O", "4e", 0.1906, 0.0473, 0.8856], ["O", "4e", 0.2788, 0.0454, 0.5642], ["O", "4e", 0.3212, 0.1507, 0.3605], ["O", "4e", 0.3636, 0.0239, 0.7678], ["O", "4e", 0.3694, 0.7107, 0.6419], ["O", "4e", 0.3799, 0.0528, 0.9905], ["O", "4e", 0.3812, 0.6838, 0.9344], ["S", "4e", 0.0105, 0.7462, 0.8657]], "relaxed_in": "r²SCAN", "starting_structure": "a measured one from the Crystallography Open Database"}, "values": {"band_gap_eV": 5.21, "gap_type": "indirect", "valence_top_at": "near k = (0.06, 0.46, 0.06)", "conduction_bottom_at": "Γ", "least_direct_gap_eV": 5.28, "least_direct_gap_at": "Γ", "band_gap_with_spin_orbit_eV": 5.21}, "ground_state": {"method": "r²SCAN", "program": "dft", "energy_above_hull_meV_per_atom": 3, "band_gap_eV": 4.49, "magnetic_order": "none"}, "notes_on_the_results": {"notes": ["Spin–orbit coupling doesn't change the gap in r²SCAN on this structure, and so is taken not to change HSE06's."]}, "run_times": {"this_property": ["HSE06 single point with band energies (68 atoms, 12 k-points, bands at 7 k-points): 45 s on 32 vCPUs (AMD EPYC).", "r²SCAN+SOC single point with band energies (68 atoms, 16 k-points, with a search for the band edges over many further k-points): 81 s on 16 vCPUs (AMD EPYC).", "Together these used 46 vCPU-minutes.", "Of these, the runs added for a study of the band edges with spin–orbit coupling (methods run: r²SCAN+SOC) used 22 vCPU-minutes.", "A calculation may also rest on runs that weren't added for it."]}}